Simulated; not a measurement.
{"reaction": "Mo(NEtMe)6 → Mo(NEtMe)5 + NEtMe", "what": "Loss of NEtMe from hexakis(ethylmethylamido)molybdenum as a radical, in the gas", "ligands": {"NEtMe": "ethylmethylamido"}, "about": "Each species is calculated as one uncharged molecule in vacuum, in its lowest form found, whatever its form in a real solid, liquid or vapour. Molecules are chosen to fill series, and some have never been made.", "series": ["Loss of X from MoX6 as a radical, in the gas", "Loss of NEtMe from Mo(NEtMe)Z5 as a radical, in the gas", "Loss of NEtMe from Mo(NEtMe)ₙ as a radical, in the gas"], "method": {"program": "The DFT code, in Gaussian basis sets, with all electrons and scalar relativity (X2C).", "structures": "Shapes, conformers and spins were searched with the learned potential OrbMol-v2. The lowest few of each spin were then relaxed in PBE0-D3(BJ), which also gave the harmonic vibrations. That used x2c-TZVPPall on C and H, and the energies' basis on other atoms.", "energies": "Single points on those structures, each with a search for lower electronic states, in x2c-TZVPPall (quadruple zeta from K on) with added diffuse functions, and with no counterpoise correction. Open shells are unrestricted, and so is a singlet where that lowers it. Each species has the spin that is lowest in ωB97M-V, which is the main method. ωB97M(2) is a double hybrid. Its second-order term can fail badly for a partly filled d shell, above all in the first row.", "thermal_terms": "An ideal gas at 1 bar, of rigid rotors with PBE0-D3(BJ)'s unscaled harmonic vibrations. The entropy of modes under about 100 cm⁻¹ is damped by Grimme's formula. Only one conformer counts, so entropies and free energies of floppy molecules are rough. All the methods share these terms, and the spin–orbit shift.", "charges_and_bond_orders": "Intrinsic charges and spin populations come from the DFT code's own form of intrinsic atomic orbitals, and bond orders are Wiberg–Mayer indices in similar orbitals.", "spin_orbit_coupling": "Its shift is that of self-consistent two-component PBE0, in a triple-zeta basis with spin–orbit core potentials on heavy atoms. A light degenerate radical has its first-order lowering instead, and a free F, Cl or Br atom has its hydride's shift plus that lowering (an atom's from the DFT code's built-in PBE atom)."}, "check_against_measurements": "This reaction counts as unchecked, as the check had too few cases like it. On 30 measured transition metals' bond enthalpies (nearly all to F, Cl or methyl, and none of them to Zr or Hf), ωB97M-V is off by a mean of 18 kJ/mol (4.8%), and passes the marks that were set beforehand.", "check_of_the_search": "Of 139 random reactions that were searched again, with 2.5 times the effort and other random starts, 0 of 263 species and 2 of 32 saddles came out over 4 kJ/mol lower. The largest fall in a barrier was 41 kJ/mol (13%). The reaction enthalpies moved by a mean of 0.1 kJ/mol (0.04%). That leaves out 1 whose repeat hadn't ended.", "doubts": ["Some of these results are doubtful; see the notes after them."], "products_less_reactants": {"enthalpy_at_298_K_kJ_per_mol": {"ωB97M-V": 108.9, "PBE0-D3(BJ)": 118.3, "r²SCAN-D4": 155.2, "ωB97M(2)": 183.8}, "agreement": "The 4 values agree on its sign. They span 75 kJ/mol, or 69% of ωB97M-V's.", "its_parts_kJ_per_mol": {"ωB97M-V electronic energy": 126.5, "spin–orbit shift": -0.3, "PBE0-D3(BJ) zero-point energy": -24.2, "heating to 298 K": 6.8}, "PBE0-D3(BJ)_entropy_at_298_K_J_per_mol_K": 256, "ωB97M-V_Gibbs_energy_at_1_bar_kJ_per_mol": {"298 K": 33, "500 K": -17, "700 K": -65}, "D3(BJ)_dispersion's_part_of_PBE0's_value_kJ_per_mol": 44.1}, "the_broken_bond_in_PBE0-D3(BJ)": {"ligand": "NEtMe", "distances_Å": {"Mo–N": 2.039}, "bond_order": 0.84, "relaxed_force_constant_N_per_m": 232, "ligand's_intrinsic_charge_e": -0.26, "ligand's_Bader_charge_e": -0.42, "electronic_energy_to_part_the_unrelaxed_fragments_kJ_per_mol": 236, "their_relaxation_afterwards_kJ_per_mol": {"the rest": -89, "the ligand": -11}}, "ceilings_on_the_rate": {"method": "A rough ceiling, as no path was searched: the equilibrium constant, times the rate at which the two products would rejoin if every collision of hard spheres 5 Å across did so, and at most kT/h. A barrier to rejoining, a change of spin or the need to line up makes the real rate lower, perhaps by powers of ten. It's the forward rate alone, in the high-pressure limit, so a small molecule at a reactor's pressure can be far slower, and a surface far faster. The rates aren't checked against measurements, and an error of 10 kJ/mol changes one 8-fold at 300 °C. The methods share their entropies, whose error can be tenfold too, and isn't in the spread.", "200 °C": {"log10_of_the_rate_per_s": {"ωB97M-V": 10.9, "PBE0-D3(BJ)": 9.9, "r²SCAN-D4": 5.8, "ωB97M(2)": 2.6}, "spread_across_methods_in_powers_of_ten": 8.3, "in_ωB97M-V": {"set_by": "the products' parting", "ΔH_kJ_per_mol": 108, "log10_of_the_prefactor_of_exp(−ΔH/RT)_per_s": 22.8}}, "300 °C": {"log10_of_the_rate_per_s": {"ωB97M-V": 12.9, "PBE0-D3(BJ)": 12.0, "r²SCAN-D4": 8.7, "ωB97M(2)": 6.0}, "spread_across_methods_in_powers_of_ten": 6.8, "in_ωB97M-V": {"set_by": "the products' parting", "ΔH_kJ_per_mol": 107, "log10_of_the_prefactor_of_exp(−ΔH/RT)_per_s": 22.6}}, "400 °C": {"log10_of_the_rate_per_s": {"ωB97M-V": 13.1, "PBE0-D3(BJ)": 13.1, "r²SCAN-D4": 10.6, "ωB97M(2)": 8.4}, "spread_across_methods_in_powers_of_ten": 4.7, "at the cap that kT/h sets": ["ωB97M-V", "PBE0-D3(BJ)"]}}, "species": [{"species": "Mo(NEtMe)6", "name": "hexakis(ethylmethylamido)molybdenum", "formula": "C18H48MoN6", "spin": "singlet", "starts_relaxed": {"by the learned potential": 76, "by DFT, until clearly higher": 2}, "in_PBE0-D3(BJ)": {"bonds_to_the_centre": [{"ligand": "NEtMe", "count": 5, "distances_Å": {"Mo–N": 2.028}, "bond_order": 0.85, "relaxed_force_constant_N_per_m": 246, "ligand's_intrinsic_charge_e": -0.25}, {"ligand": "NEtMe", "count": 1, "distances_Å": {"Mo–N": 2.039}, "bond_order": 0.84, "relaxed_force_constant_N_per_m": 232, "ligand's_intrinsic_charge_e": -0.26}], "angles_degrees": {"N–Mo–N": [88, 89, 90, 91, 92, 178, 179]}, "centre's_charge_e": {"intrinsic": 1.5, "Bader": 2.44}, "dipole_moment_D": 0.08, "highest_filled_level_eV": -5.4, "orbital_gap_eV": 3.7, "zero_point_energy_kJ_per_mol": 1753.8, "entropy_at_298_K_J_per_mol_K": 851, "strongest_harmonic_infrared_bands_[cm⁻¹,km/mol]": [[893, 309], [1021, 559], [2963, 690], [2972, 404], [3053, 275]], "atoms_Å": "Mo 0.000 0.000 0.000; C 3.134 2.024 2.010; C 2.037 2.150 0.958; N 1.776 0.968 0.156; C 2.946 0.650 -0.629; H 4.109 1.803 1.574; H 2.902 1.248 2.740; H 3.225 2.970 2.548; H 2.316 2.976 0.284; H 1.111 2.442 1.446; H 2.735 -0.160 -1.317; H 3.794 0.347 -0.002; H 3.286 1.523 -1.208; C -0.205 3.992 -1.022; C 0.053 2.630 -1.656; N -0.735 1.539 -1.105; C -2.097 1.674 -1.570; H -1.235 4.326 -1.155; H 0.443 4.741 -1.483; H 0.008 3.970 0.046; H 1.107 2.386 -1.551; H -0.148 2.708 -2.736; H -2.170 1.522 -2.659; H -2.750 0.957 -1.085; H -2.496 2.678 -1.378; C 1.587 0.117 -3.802; C 0.339 -0.383 -3.083; N 0.554 -0.903 -1.742; C 1.154 -2.213 -1.855; H 2.012 0.983 -3.296; H 2.359 -0.651 -3.872; H 1.327 0.414 -4.820; H -0.112 -1.175 -3.702; H -0.380 0.430 -3.033; H 1.237 -2.687 -0.885; H 2.160 -2.173 -2.296; H 0.557 -2.860 -2.513; C -0.951 -0.221 3.916; C -0.050 0.624 3.025; N -0.584 0.911 1.706; C -1.522 2.003 1.793; H -0.493 -0.345 4.900; H -1.102 -1.210 3.484; H -1.929 0.240 4.065; H 0.906 0.119 2.922; H 0.153 1.577 3.537; H -2.288 1.820 2.559; H -1.019 2.940 2.077; H -2.026 2.167 0.847; C 3.047 -2.628 1.067; C 2.086 -1.613 1.674; N 0.763 -1.545 1.076; C 0.039 -2.752 1.411; H 3.295 -2.372 0.037; H 3.975 -2.637 1.644; H 2.644 -3.642 1.080; H 1.972 -1.854 2.743; H 2.539 -0.627 1.616; H 0.403 -3.630 0.859; H -1.016 -2.643 1.183; H 0.152 -2.989 2.478; C -2.312 -3.095 -1.217; C -2.326 -1.574 -1.308; N -1.809 -0.895 -0.129; C -2.845 -0.866 0.878; H -2.887 -3.462 -0.365; H -1.293 -3.468 -1.125; H -2.752 -3.524 -2.120; H -3.363 -1.247 -1.480; H -1.755 -1.269 -2.180; H -2.475 -0.439 1.801; H -3.224 -1.873 1.096; H -3.712 -0.279 0.540"}}, {"species": "Mo(NEtMe)5", "name": "pentakis(ethylmethylamido)molybdenum", "formula": "C15H40MoN5", "spin": "doublet", "⟨S²⟩_in_ωB97M-V": 0.758, "starts_relaxed": {"by the learned potential": 84, "by DFT, until clearly higher": 3}, "in_PBE0-D3(BJ)": {"bonds_to_the_centre": [{"ligand": "NEtMe", "count": 1, "distances_Å": {"Mo–N": 1.973}, "bond_order": 0.91, "relaxed_force_constant_N_per_m": 285, "ligand's_intrinsic_charge_e": -0.28}, {"ligand": "NEtMe", "count": 2, "distances_Å": {"Mo–N": 1.946}, "bond_order": 0.96, "relaxed_force_constant_N_per_m": 285, "ligand's_intrinsic_charge_e": -0.21}, {"ligand": "NEtMe", "count": 1, "distances_Å": {"Mo–N": 2.117}, "bond_order": 0.7, "relaxed_force_constant_N_per_m": 179, "ligand's_intrinsic_charge_e": -0.42}, {"ligand": "NEtMe", "count": 1, "distances_Å": {"Mo–N": 2.002}, "bond_order": 0.87, "relaxed_force_constant_N_per_m": 261, "ligand's_intrinsic_charge_e": -0.29}], "angles_degrees": {"N–Mo–N": [86, 87, 91, 93, 97, 115, 117, 127, 176]}, "centre's_charge_e": {"intrinsic": 1.4, "Bader": 2.22}, "centre's_intrinsic_spin_population": 0.82, "dipole_moment_D": 1.55, "highest_filled_level_eV": -4.29, "orbital_gap_eV": 2.9, "zero_point_energy_kJ_per_mol": 1452.0, "entropy_at_298_K_J_per_mol_K": 793, "strongest_harmonic_infrared_bands_[cm⁻¹,km/mol]": [[1017, 460], [2946, 183], [2973, 252], [2988, 229], [3047, 173]], "atoms_Å": "Mo 0.000 0.000 0.000; C -3.722 -0.870 0.768; C -2.968 0.344 0.240; N -1.866 0.005 -0.641; C -2.327 -0.513 -1.907; H -4.167 -1.458 -0.036; H -3.049 -1.522 1.328; H -4.528 -0.555 1.434; H -3.675 1.002 -0.288; H -2.584 0.912 1.087; H -3.055 0.181 -2.349; H -2.819 -1.489 -1.822; H -1.502 -0.618 -2.605; C 3.933 0.714 -0.243; C 2.848 -0.049 -0.986; N 1.566 0.614 -0.979; C 1.469 1.758 -1.845; H 4.877 0.166 -0.286; H 3.661 0.847 0.806; H 4.105 1.702 -0.675; H 3.171 -0.221 -2.023; H 2.719 -1.035 -0.536; H 1.742 1.499 -2.877; H 0.450 2.147 -1.862; H 2.122 2.580 -1.522; C 1.773 -3.040 -2.614; C 0.730 -1.941 -2.429; N 0.227 -1.802 -1.087; C -0.550 -2.957 -0.717; H 2.634 -2.877 -1.962; H 2.128 -3.060 -3.648; H 1.364 -4.026 -2.389; H 1.156 -0.989 -2.750; H -0.098 -2.157 -3.131; H 0.058 -3.857 -0.541; H -1.276 -3.227 -1.501; H -1.115 -2.770 0.197; C 1.619 3.241 1.621; C 0.572 2.200 1.997; N -0.274 1.765 0.903; C -1.100 2.844 0.417; H 2.249 2.873 0.811; H 1.167 4.182 1.303; H 2.258 3.457 2.480; H 1.086 1.326 2.401; H -0.055 2.606 2.807; H -0.504 3.665 0.000; H -1.713 3.276 1.222; H -1.762 2.490 -0.371; C 2.421 -1.943 2.570; C 1.174 -2.213 1.741; N 0.327 -1.040 1.606; C -0.420 -0.779 2.821; H 2.183 -1.629 3.588; H 3.025 -1.161 2.107; H 3.028 -2.848 2.639; H 1.464 -2.532 0.742; H 0.600 -3.032 2.197; H -1.040 0.108 2.714; H 0.242 -0.626 3.681; H -1.073 -1.629 3.058"}}, {"species": "NEtMe", "name": "ethylmethylaminyl radical", "formula": "C3H8N", "smiles": "CC[N]C", "spin": "doublet", "⟨S²⟩_in_ωB97M-V": 0.754}], "notes_on_the_results": {"doubts": ["Without the double hybrid the functionals' values of the reaction energy still span 46 kJ/mol, and no CCSD(T) decides between them."]}, "run_times": ["search over shapes, conformers and spins, with the learned potential OrbMol-v2, 3 runs (12 to 73 atoms): 22 to 3,115 s each on 4 vCPUs (AMD EPYC, Intel Xeon).", "PBE0-D3(BJ) relaxations and vibrations, in the DFT code (73 atoms): 150 s on one H200.", "single points in four functionals, with PBE0's charges and bond orders, in the DFT code (73 atoms): 81 s on one H200.", "PBE0-D3(BJ) relaxations and vibrations, in the DFT code (61 atoms): 4,207 s on 32 vCPUs (AMD EPYC).", "single points in four functionals, with PBE0's charges and bond orders, in the DFT code (61 atoms): 725 s on 32 vCPUs (AMD EPYC).", "PBE0-D3(BJ) relaxations and vibrations, in the DFT code (12 atoms): 32 s on 4 vCPUs (AMD EPYC).", "single points in four functionals, with PBE0's charges and bond orders, in the DFT code (12 atoms): 47 s on 4 vCPUs (AMD EPYC).", "PBE0 single points without and with spin–orbit coupling, in the DFT code, 2 runs (61 to 73 atoms): 85 to 441 s each on 32 vCPUs (AMD EPYC).", "PBE0 single points without and with spin–orbit coupling, in the DFT code (12 atoms): 33 s on 4 vCPUs (AMD EPYC).", "PBE0-D3(BJ) single points of the two unrelaxed fragments, in the DFT code (61 atoms): 44 s on 32 vCPUs (AMD EPYC)."]}